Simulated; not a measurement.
{"formula": "AgMnSe2", "space_group": "P-3m1", "property": "magnetocrystalline anisotropy and orbital moments", "method": {"name": "r²SCAN with spin–orbit coupling, in the projected form, by second variation, summed by tetrahedra", "program": "dft", "known_error": "On 20 ferromagnetic metals in our tests, given their measured structures and orders, it had the measured easy direction for 16 and the anisotropy constant within a factor of two for 10, but another order can reverse its sign. r²SCAN has no unique form for spins that can tilt. On 60 random magnets with small cells, in the DFT code but with smearing, older PAW data and coarser k-meshes, the spin–orbit part in its multicollinear form, which we trust less, differed from the projected form's by a median of 21%, and had the other sign for 6. In the projected form, second variation came within 10% of self-consistent runs for 56 of the 58 of those that had both."}, "notes": ["These values belong to the calculated collinear order, which may well not be the real one, and another order would have others.", "The remaining notes are on the crystal's structure and ground state.", "Without a U, r²SCAN can turn an insulating sulfide or selenide with moments into a metal, as r²SCAN did GaV₄S₈ in our tests, though most such metals had no gap in HSE06 either.", "r²SCAN can give a metal moments that are too large, or that the real one lacks, and can choose the wrong order."], "caution": "The crystal's structure or ground state is in some doubt; see the notes after the results.", "values": {"anisotropy_constant_MJ_per_m3": -1.1, "anisotropy_energy_meV_per_magnetic_atom": -0.56, "easy_plane_at_right_angles_to": "[0.02 0.01 1]", "direction_is_clear_of_the_k_point_error": true, "field_that_turns_it_out_of_the_plane_T": 4.8, "spin_magnetisation_T": 0.57, "orbital_moments_μB": {"spins along [0.02 0.01 1]": {"Ag": 0.006, "Mn": 0.019, "Se": 0.014}, "spins along b": {"Ag": 0.007, "Mn": 0.018, "Se": 0.016}}}, "structure": {"cell": {"a": 3.818, "c": 6.433}, "sites": [["Ag", "1a", 0, 0, 0], ["Mn", "1b", 0, 0, 0.5], ["Se", "2d", "1/3", "2/3", 0.2767]], "relaxed_in": "r²SCAN", "starting_structure": "a calculated one from the Alexandria database"}, "ground_state": {"method": "r²SCAN", "program": "dft", "energy_above_hull_meV_per_atom": 26, "magnetic_order": "ferromagnetic", "kind_of_order_is_decided_in_this_method": null}, "notes_on_the_results": {"notes": ["Spin–orbit coupling is added to the collinear state by second variation. In r²SCAN the spin moments within atomic spheres are Ag −0.05, Mn 4.07, Se −0.10 μB.", "The spins lie in the plane at right angles to [0.02 0.01 1]. Along [0.02 0.01 1] they cost 0.56 meV per magnetic atom more, so K = −1.10 MJ/m³, to within about 0.11 from the k-points and how they are summed.", "In meV per magnetic atom, the energy along b less that along [0.02 0.01 1] is made of −0.379 from spin–orbit coupling in second variation with smearing, −0.110 from removing the smearing and −0.067 from the dipolar fields between the atoms (without a sample's shape). Half the change in each element's spin–orbit energy is Ag +0.049, Mn −0.006, Se −0.421. That splits what two elements cause together equally between them, and would add up to the first part if second order were exact.", "Orbital moments are means over a site's atoms, projected on orthogonalised (Löwdin) atomic orbitals, in second variation, and positive where parallel to the atom's spin.", "It counts as an easy plane, so no magnetic hardness is given.", "The dipolar part is summed over the spin density of the run without spin–orbit coupling. It leaves out each atom's field on itself, taking an atom to be all the points that lie nearest to it.", "In its projected form, r²SCAN sees the spin density only along the direction that is being tested, so a tilt of the spins away from that direction has no exchange field.", "The finest k-mesh has 6,750 points. The directions' energies are summed on it by tetrahedra, which have no smearing but converge more slowly with the k-mesh. The density, the spin and orbital moments and the elements' shares have a Gaussian smearing of 0.1 eV. The PAW data and the cutoff, of 528 eV, are the defaults of the DFT code.", "The anisotropy is for 0 K, and includes the dipolar energy. We haven't tested the orbital moments against measurements. The anisotropy belongs to the distorted crystal, and can be quite different in space group R-3m, with which the relaxation began.", "The remaining notes are on the crystal's structure and ground state.", "The crystal's relaxation began in space group R-3m with 4 atoms in the primitive cell, and didn't keep that symmetry.", "The magnetic order is undecided, since an order that lay near or below parallel spins in rougher runs has no final run on this structure.", "Whether the kind of magnetic order is decided isn't given."]}, "run_times": {"this_property": ["r²SCAN single point (8 atoms, 250 k-points, spin-polarised): 37 s on 8 vCPUs (Intel Xeon).", "NumPy and SciPy, dipolar sum over the spin density: 4 s on 8 vCPUs (Intel Xeon).", "r²SCAN single point with force-theorem magnetic anisotropy, continued from the converged state, 2 runs (8 atoms, 250 k-points, spin-polarised): 7.4 min (2,000-point k-mesh for the non-self-consistent bands) and 15 min (6,750-point k-mesh for the non-self-consistent bands) on 8 vCPUs (Intel Xeon).", "Together these used 3.1 vCPU-hours."]}}